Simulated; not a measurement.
{"formula": "Eu2SnO4", "space_group": "Pbam", "property": "relaxed structure and formation energy", "method": {"name": "r²SCAN", "program": "dft", "known_error": "On oxides and halides in our tests, it missed measured formation enthalpies by 0.07 eV per atom and volumes by 1% on average. Its competing phases and elements may have used any of our builds. Put on one zero, their energies agreed within 0.13 meV per atom in nine of ten, but about one magnetic run in fifty ended in another state."}, "notes": ["A learned potential took the relaxation's first steps, and DFT finished it. No distortion of lower symmetry was looked for, except any that an order of spins or orbitals brings, so the crystal may be unstable against one.", "The values with spin–orbit coupling rest on a further run, with no atom moved and the spins started along c. All the others leave it out.", "The hull is built from a list of measured and predicted phases of these elements, in the same method. Most of those were relaxed by a learned potential and then loosely by DFT, which in a few left the potential's cell as it was.", "A label such as O1 counts that element's sites, in the structure's order.", "r²SCAN puts Eu's filled 4f levels too high, which narrows the gap of a compound of divalent Eu or closes it, and its volume can be 5% too small.", "Without a U, r²SCAN can turn an insulating oxide or halide with moments into a metal.", "r²SCAN can choose the wrong magnetic order in a metal."], "caution": "Some of these results are doubtful; see the notes after them.", "values": {"formation_energy_eV_per_atom": -2.611, "energy_above_hull_meV_per_atom": 122, "cohesive_energy_eV_per_atom": 5.32, "band_gap_eV": 0.0, "states_at_fermi_level_per_eV_per_atom": null, "unenhanced_sommerfeld_coefficient_mJ_per_K2_per_mol_of_atoms": null, "density_g_per_cm3": 7.94, "volume_Å3_per_atom": 14.54, "magnetic_order": "ferromagnetic", "kind_of_order_is_decided_in_this_method": true, "net_moment_μB_per_formula_unit": 13.86, "formation_energy_with_spin_orbit_eV_per_atom": -2.612, "band_gap_with_spin_orbit_eV": 0.0, "states_at_fermi_level_with_spin_orbit_per_eV_per_atom": null, "dimensions_of_bonding": 3, "is_polar": false, "nearest_neighbours_Å": {"Sn–O": 2.05, "Eu–O": 2.46}, "neighbours": {"Eu": "7 O at 2.46 to 2.87 Å and 4 Eu (2 at 3.36 and 2 at 3.37 Å)", "Sn": "6 O (2 at 2.05 and 4 at 2.18 Å) [SnO₆ octahedron, angles 79 to 101°]", "O1": "2 Sn at 2.18 Å (101° apart) and 3 Eu (1 at 2.48, 1 at 2.62 and 1 at 2.87 Å)", "O2": "1 Sn at 2.05 Å and 4 Eu (2 at 2.46 and 2 at 2.49 Å)"}, "shortest_distances_of_other_pairs_Å": {"Sn–Sn": 3.37, "Eu–Sn": 3.58}, "lowest_mixture_of_other_formulas": [{"formula": "Eu3SnO6", "space_group": "R-3", "share_of_atoms": 0.952, "formation_energy_eV_per_atom": -2.869, "structure_is_by_analogy": true}, {"formula": "Sn", "share_of_atoms": 0.048}], "energy_above_that_mixture_meV_per_atom": 122}, "structure": {"cell": {"a": 6.042, "b": 9.982, "c": 3.375}, "sites": [["Eu", "4g", 0.0671, 0.3232, 0], ["Sn", "2b", 0, 0, 0.5], ["O", "4g", 0.2132, 0.05, 0], ["O", "4h", 0.1314, 0.8106, 0.5]], "relaxed_in": "r²SCAN", "before_relaxation": {"source": "a calculated one from the Open Quantum Materials Database", "space_group": "Pbam", "cell": {"a": 5.848, "b": 9.78, "c": 3.31}, "sites": [["Eu", "4g", 0.0708, 0.32, 0], ["Sn", "2b", 0, 0, 0.5], ["O", "4g", 0.2242, 0.0503, 0], ["O", "4h", 0.1323, 0.8082, 0.5]]}}, "notes_on_the_results": {"notes": ["Through its 7 O, Eu shares faces with 2 Eu, edges with 3 Eu and 4 Sn, and corners with 6 Eu and 2 Sn. Through its 6 O, Sn shares edges with 8 Eu and 2 Sn, and corners with 4 Eu.", "The formation energy is relative to distorted bcc Eu (antiferromagnetic in r²SCAN), grey Sn and O₂ molecules.", "Learned potentials relaxed some other structures of this formula and put them higher, and DFT didn't calculate them, so one may still be lower. The nearest are in space groups P4_2/ncm, Cmce and P2_1/c, and are estimated to lie about 25, 30 and 100 meV per atom higher.", "The relaxed crystal is itself among the listed phases, one built by analogy with a form of Ca₂SnO₄.", "Going by its formulas, the lowest mixture of competing phases holds more trivalent Eu than the crystal does. r²SCAN binds that ion too weakly, and so puts the crystal too low against that mixture.", "No value is given for the states at the Fermi level or the Sommerfeld coefficient, since the states vary too steeply with energy there for an average to describe them."]}, "run_times": {"relaxation_and_ground_state": ["The learned potential PET-OMat, first guess at the structure, which DFT may not use (14 atoms): 7 s on 4 vCPUs (AMD EPYC).", "r²SCAN single point, 6 runs (14 atoms, spin-polarised): from 11 s (48 k-points) to 16 s (135 k-points, light settings) on 4 vCPUs (AMD EPYC), summing to 77 s.", "r²SCAN single point, 13 runs (spin-polarised): from 9 s (14 atoms, 135 k-points, light settings) to 77 s (56 atoms, 112 k-points) on 16 vCPUs, summing to 4.5 min.", "r²SCAN relaxation, 3 runs (spin-polarised): from 24 s (14 atoms, 180 k-points, 5 steps) to 2.2 min (56 atoms, 112 k-points, 5 steps) on 16 vCPUs, summing to 3.0 min.", "r²SCAN single point with band energies (14 atoms, 448 k-points, bands at 219 k-points, spin-polarised): 28 s on 16 vCPUs (AMD EPYC).", "r²SCAN single point with density of states (14 atoms, 135 k-points, 1,080-point k-mesh for the density of states, spin-polarised): 20 s on 16 vCPUs (AMD EPYC).", "r²SCAN+SOC single point with density of states (14 atoms, 135 k-points, 1,080-point k-mesh for the density of states): 72 s on 16 vCPUs (AMD EPYC).", "Together these used 2.6 vCPU-hours."]}}